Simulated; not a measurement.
{"formula": "Sr6TaO8", "space_group": "Fm-3m", "property": "relaxed structure and formation energy", "method": {"name": "r²SCAN", "program": "dft", "known_error": "On oxides and halides in our tests, it missed measured formation enthalpies by 0.07 eV per atom and volumes by 1% on average. Its competing phases and elements may have used any of our builds. Put on one zero, their energies agreed within 0.13 meV per atom in nine of ten, but about one magnetic run in fifty ended in another state."}, "notes": ["A learned potential took the relaxation's first steps, and DFT finished it. No distortion of lower symmetry was looked for, except any that an order of spins or orbitals brings, so the crystal may be unstable against one.", "The values with spin–orbit coupling rest on a further run, with no atom moved and the spins started along c. All the others leave it out.", "In our tests the cohesive energies of 22 transition metals missed by 0.4 eV per atom on average, and a compound carries its elements' errors in proportion.", "A label such as O1 counts that element's sites, in the structure's order.", "The formation energy is relative to fcc Sr (ferromagnetic in r²SCAN, unlike the real metal; the moments lower that metal by about 8 meV per Sr atom), bcc Ta and O₂ molecules.", "Our list of phases has no other structure of this formula, so none was compared.", "Its gap is called direct or indirect in the zone of the magnetic cell, which is twice as large as the crystal's primitive cell and folds its bands.", "Its two gaps alone don't show whether spin–orbit coupling has inverted the bands.", "r²SCAN can choose the wrong magnetic order, or give one to a crystal that really has none."], "values": {"formation_energy_eV_per_atom": -2.998, "energy_above_hull_meV_per_atom": 61, "cohesive_energy_eV_per_atom": 5.76, "band_gap_eV": 0.13, "gap_is_direct": false, "least_direct_gap_eV": 0.32, "density_g_per_cm3": 5.24, "volume_Å3_per_atom": 17.62, "magnetic_order": "antiferromagnetic", "kind_of_order_is_decided_in_this_method": true, "net_moment_μB_per_formula_unit": 0.0, "formation_energy_with_spin_orbit_eV_per_atom": -2.997, "band_gap_with_spin_orbit_eV": 0.12, "dimensions_of_bonding": 3, "is_polar": false, "nearest_neighbours_Å": {"Ta–O": 2.01, "Sr–O": 2.55}, "neighbours": {"Sr": "6 O (2 at 2.55 and 4 at 2.60 Å) [SrO₆ octahedron, angles 66 to 114°]", "Ta": "6 O at 2.01 Å [TaO₆ octahedron]", "O1": "6 Sr at 2.55 Å", "O2": "1 Ta at 2.01 Å and 4 Sr at 2.60 Å"}, "shortest_distances_of_other_pairs_Å": {"Sr–Sr": 3.6, "Sr–Ta": 3.6}, "lowest_mixture_of_other_formulas": [{"formula": "Sr6Ta2O11", "space_group": "P1", "share_of_atoms": 0.507, "formation_energy_eV_per_atom": -3.219, "structure_is_by_analogy": true}, {"formula": "SrO", "space_group": "Fm-3m", "share_of_atoms": 0.48, "formation_energy_eV_per_atom": -2.976, "structure_is_from": "the Materials Project"}, {"formula": "Ta", "space_group": "P-42_1m", "share_of_atoms": 0.013, "formation_energy_eV_per_atom": -0.01, "lies_below_the_elements_reference": true, "structure_is_from": "the Materials Project"}], "energy_above_that_mixture_meV_per_atom": 61}, "structure": {"cell": {"a": 10.187}, "sites": [["Sr", "24d", 0, 0.25, 0.25], ["Ta", "4a", 0, 0, 0], ["O", "8c", 0.25, 0.25, 0.25], ["O", "24e", 0.1972, 0, 0]], "relaxed_in": "r²SCAN", "before_relaxation": {"source": "a calculated one from the Alexandria database", "space_group": "Fm-3m", "cell": {"a": 10.259}, "sites": [["Sr", "24d", 0, 0.25, 0.25], ["Ta", "4a", 0, 0, 0], ["O", "8c", 0.25, 0.25, 0.25], ["O", "24e", 0.1985, 0, 0]]}}, "notes_on_the_results": {"notes": ["The hull is built from a list of measured and predicted phases of these elements, in the same method. Most of those were relaxed by a learned potential and then loosely by DFT, which in a few left the potential's cell as it was. Unlike the crystal, the competing phases and elements weren't searched for opposed orders of spins that no one atom holds, which could lower some of them.", "The relaxed crystal is itself among the listed phases, one from Alexandria.", "Each spin is spread over several atoms or lies between them. The spin density's absolute value adds up to 0.86 μB per formula unit, and the moments within atomic spheres, without their signs, to 0.16. The state that counts as parallel spins has a net moment of 0.91 μB per formula unit."]}, "run_times": {"relaxation_and_ground_state": ["The learned potential PET-MAD, first guess at the structure, which DFT may not use (15 atoms): 11 s on 4 vCPUs (AMD EPYC).", "r²SCAN single point, 18 runs: from 8 s (15 atoms, 5×5×5 k-mesh, light settings) to 3.3 min (30 atoms, 256 k-points, spin-polarised) on 4 vCPUs, summing to 20 min.", "r²SCAN relaxation, 2 runs (15 atoms): 12 s (5×5×5 k-mesh, 4 steps) and 33 s (6×6×6 k-mesh, spin-polarised, 5 steps) on 4 vCPUs (Intel Xeon).", "r²SCAN single point with band energies (30 atoms, 216 k-points, bands at 49 k-points, spin-polarised): 88 s on 16 vCPUs (Intel Xeon).", "r²SCAN single point with band energies (30 atoms, 216 k-points, bands at 29 k-points, spin-polarised): 5.9 min on 4 vCPUs (Intel Xeon).", "r²SCAN+SOC single point with band energies (30 atoms, 36 k-points, bands at 10 k-points): 24 min on 4 vCPUs (Intel Xeon).", "r²SCAN+SOC single point with band energies (30 atoms, 36 k-points, with a search for the band edges over many further k-points): 95 min on 16 vCPUs (Intel Xeon).", "Together these used 29 vCPU-hours."]}}